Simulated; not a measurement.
{"formula": "PtSe2", "space_group": "R-3m", "property": "dielectric response", "method": {"name": "r²SCAN perturbation theory for the field, and r²SCAN+rVV10 finite displacements for the vibrations, at 0 K", "program": "our DFT code"}, "notes": ["The indices and the reflectance, at normal incidence, hold well below the gap and above the vibrations, and the polarisability is by Clausius and Mossotti's relation. A single permittivity is a mean over directions, and the single index and the reflectance follow from the mean electronic permittivity. The principal indices are listed lowest first, and the birefringence is their spread.", "Tensors have x along a and y in the plane of a and b, and a Born tensor is that of the atom at its site's listed position, with a row for each direction of the field. An element's sites are numbered in the structure's order.", "The listed frequencies are harmonic, at Γ and transverse, with each degenerate set given once. Stability away from Γ wasn't calculated.", "The values leave out spin–orbit coupling."], "caution": "Some of these results are doubtful; see the notes after them.", "structure": {"cell": {"a": 3.708, "c": 33.216}, "sites": [["Pt", "6c", 0, 0, 0.0804], ["Se", "6c", 0, 0, 0.2132], ["Se", "6c", 0, 0, 0.3745]], "relaxed_in": "r²SCAN+rVV10", "starting_structure": "a calculated one from the Open Quantum Materials Database"}, "values": {"static_permittivity": 18.8, "electronic_permittivity": 17.8, "ionic_permittivity": 0.95, "refractive_index": 4.22, "principal_refractive_indices": [3.497, 4.538, 4.538], "birefringence": 1.041, "reflectance_below_the_gap": 0.38, "electronic_polarisability_Å3_per_formula_unit": 13.4, "static_permittivity_tensor": [[22.0, 0, 0], [0, 22.0, 0], [0, 0, 12.2]], "electronic_permittivity_tensor": [[20.6, 0, 0], [0, 20.6, 0], [0, 0, 12.2]], "born_charges_e": [{"site": "Pt", "mean": 1.84, "tensor": [[2.8, 0, 0], [0, 2.8, 0], [0, 0, -0.08]]}, {"site": "Se1", "mean": -1.03, "tensor": [[-1.55, 0, 0], [0, -1.55, 0], [0, 0, 0]]}, {"site": "Se2", "mean": -0.81, "tensor": [[-1.25, 0, 0], [0, -1.25, 0], [0, 0, 0.07]]}], "infrared_active_frequencies_cm-1": [177, 205, 219, 230], "permittivity_that_each_adds": [0.02, 0.0, 0.92, 0.0], "other_optical_frequencies_cm-1": [25, 35, 177, 209, 227, 235], "highest_polar_longitudinal_frequency_cm-1": 230}, "ground_state": {"method": "r²SCAN+rVV10", "program": "our DFT code", "energy_above_hull_meV_per_atom": 5, "magnetic_order": "none"}, "repeats": [{"of": "the dielectric response", "report": ["The electronic permittivity wasn't repeated. In r²SCAN+rVV10 the least direct gap is only 0.69 eV, and under 1 eV VASP's response needs more k-points than we give it time for. The repeat of the ions' part gave nothing.", "The Born charges weren't repeated either, so only the lowest and highest transverse frequencies count as repeated.", "VASP calculated the vibrations at Γ from displacements in r²SCAN+rVV10, for the crystal as our DFT code relaxed it.", "Optical vibrations at Γ in cm⁻¹, each with the element that has the largest share of its kinetic energy: 25 (×2, 58% Pt), 36 (59% Pt), 177 (×2, 99% Se), 177 (×2, 100% Se), 205 (100% Se), 209 (100% Se), 219 (×2, 55% Se), 227 (×2, 58% Se), 230 (55% Se), 235 (59% Se). In a polar crystal these are the transverse frequencies."], "run_times": {"this_calculation": ["Our DFT code, r²SCAN+rVV10 finite-difference Γ-point phonons with their ground state (6 atoms, 1,250 k-points): 76 s on 16 vCPUs (AMD EPYC)."]}}], "notes_on_the_results": {"notes": ["The least direct gap is only 0.69 eV in r²SCAN, whose gaps are usually too narrow, so the electronic permittivity and the figures that follow from it may be too large. In our tests r²SCAN's ε∞ was 7% above measurement in GaAs, but 29% in Cu₂O, whose band edge has d states.", "Of the 0.95 that the ions add to the mean permittivity, 0.92 comes from the vibration at 219 cm⁻¹ (kinetic energy 55% Se and 45% Pt). The polar vibrations' mean frequency, weighted by what each adds and taken over inverse squares, is 219 cm⁻¹.", "The lowest optical vibration's kinetic energy is 58% Pt and 42% Se, and the highest one's 59% Se and 41% Pt.", "With so narrow a gap the electronic permittivity can be far off.", "The structure's symmetry forbids piezoelectricity.", "The remaining notes are on the crystal's structure and ground state.", "The crystal lies 5 meV per atom above another structure of this formula, a measured one (COD 1539198) in space group P-3m1.", "In r²SCAN+rVV10, a gap as narrow as this crystal's is often half the real one, or less."], "on_the_method": {"known_error": "In our tests against measurements, in r²SCAN, electronic permittivities over 5, in transition metals' compounds, were typically 16% too high (12 crystals), and static ones under 20 in those compounds were 13% off (10, mostly measured at room temperature)."}}, "run_times": {"this_property": ["Our DFT code, r²SCAN+rVV10 finite-difference Γ-point phonons with their ground state (6 atoms, 432 k-points): 36 s on 16 vCPUs (AMD EPYC).", "Our DFT code, r²SCAN DFPT permittivity and Born charges with their ground state (6 atoms, 432 k-points, 432-point k-mesh for the density and further k-points of its own for the field's response): 47 s on 16 vCPUs (AMD EPYC).", "Together these used 22 vCPU-minutes."]}}